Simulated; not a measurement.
{"formula": "RhPt", "space_group": "R-3m", "property": "plasma frequency and Fermi velocity", "method": {"name": "r²SCAN", "program": "The DFT code and BoltzTraP2 26.3.1", "known_error": "In our tests on 28 metals, its plasma frequencies missed the measured ones by 13% in the median and were mostly too high, most of all in the magnets Fe and FeSn, at 1.7 and 2.6 times the measured."}, "notes": ["BoltzTraP2 interpolated the bands from 2475 irreducible k-points. The sums over the Fermi surface are at 300 K, without spin–orbit coupling. The plasma frequency is Drude's, unscreened. All electrons are taken to have one mean free path λ, which isn't calculated. Correlations that make electrons heavier are left out."], "structure": {"cell": {"a": 2.735, "c": 26.922}, "sites": [["Rh", "6c", 0, 0, 0.1276], ["Pt", "6c", 0, 0, 0.3772]], "relaxed_in": "r²SCAN", "starting_structure": "a calculated one from the Alexandria database"}, "values": {"plasma_frequency_eV": 7.85, "rms_fermi_velocity_1e5_m_per_s": 4.73, "resistivity_times_mean_free_path_1e-16_ohm_m2": 4.15, "lowest_plasma_frequency_eV": 6.87, "highest_plasma_frequency_eV": 8.3, "resistivity_times_mean_free_path_along_best_axis_1e-16_ohm_m2": 3.73, "resistivity_times_mean_free_path_along_worst_axis_1e-16_ohm_m2": 5.36}, "ground_state": {"method": "r²SCAN", "program": "dft", "energy_above_hull_meV_per_atom": 20, "magnetic_order": "none"}, "notes_on_the_results": {"notes": ["The plasma frequency is 8.30 eV in the ab plane and 6.87 along c, with a root mean square of 7.85. On their own k-mesh, these sums have 1.53 states per eV and atom at the Fermi level.", "The resistivity times λ is 3.73 × 10⁻¹⁶ Ω m² in the ab plane and 5.36 along c, with a harmonic mean of 4.15.", "The remaining notes are on the crystal's structure and ground state.", "The crystal lies 20 meV per atom above another structure of this formula, one from Alexandria in space group I4_1/amd."]}, "run_times": {"this_property": ["r²SCAN single point with band energies, 10 runs (4 atoms, 784 k-points): from 6 s (bands at 160 k-points) to 9 s (bands at 825 k-points) on 4 vCPUs (AMD EPYC), summing to 73 s.", "BoltzTraP2, band interpolation and Boltzmann transport, 4 runs (4 atoms, 11 bands): from 13 s (160 irreducible k-points) to 57 s (2,475 irreducible k-points) on 4 vCPUs (AMD EPYC), summing to 1.9 min.", "Together these used 12 vCPU-minutes."]}}